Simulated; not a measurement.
{"material": "amorphous SiO₂/largely crystalline HfO₂ with an oxide layer of 50% Ga and 50% Lu", "family": "dipole layers between amorphous silica and largely crystalline hafnia", "design": {"dopant": "Ga", "codopant": "Lu", "share": 50}, "added_cations_1e14_per_cm2": {"Ga": 3.63, "Lu": 3.63}, "method": "Learned potentials made this structure. NEP89 quenched the two films, and PET-MAD relaxed them, and then, with every mass set to 25 u, melted the middle of the stack at 5000 K, held it at 3200 K for 4.5 ps, cooled it to 1400 K in 9 ps and then to 100 K, and relaxed it. r²SCAN at 500 eV (PAW, Γ point, dipole correction) then relaxed it for up to 12 steps, towards 0.12 eV/Å. Atoms tagged 0 stayed where the potentials put them, and those tagged 2 moved as one body. The undoped stacks' and crystalline oxides' values were calculated beforehand in the DFT code, with the same PAW files. A threshold shift is the vacuum step of a blank, which is the same stack with a layer of HfO₂, less this stack's.", "check_against_measurements": "This method missed its check: for six elements, differences between mean shifts were 0.32 V off, where 0.25 was allowed and predicting no change gives 0.44. That supports a large change's direction, and not its size. The other quantities are unchecked. No measured shift was compared for Ga. No measured shift was compared for Lu.", "limits": "There is no silicon channel, gate metal or fixed charge, and the layer was put at the interface by hand. The potentials have no explicit long-range electrostatics. PET-MAD's energies favour large dipoles more than r²SCAN's do, so it probably exaggerates differences between layers. The slab's free faces can set its gap. The melt's height is fixed by an assumed volume for each oxide, which the added thickness mostly repeats.", "note": "This is one small glass. Its step scatters from glass to glass by 0.6 to 1.2 V, depending on the layer, so only the mean of many is a prediction. A state's shares are as the DFT code divides it among the atoms, and another division would give other shares.", "zero_of_the_shifts": "The blank only adds HfO₂ to HfO₂, which should shift nothing, yet its vacuum step lies 0.26 ± 0.05 V from that of the stack with no layer, for an unknown cause. So the zero of these shifts is unsure by about that much, and those from the blank were mostly more negative than the measured ones.", "threshold_shift_of_all_cells_V": {"mean": 0.022, "standard_error": 0.071, "cells": 127, "mean_from_the_stack_with_no_layer": 0.288}, "r2SCAN": {"vacuum_step_hafnia_less_silica_eV": -2.256, "slab_gap_eV": 4.174, "highest_filled_state_shares": {"Si": 0.03, "O": 0.91, "Hf": 0.0, "Ga": 0.0, "Lu": 0.06}, "lowest_empty_state_shares": {"Si": 0.0, "O": 0.39, "Hf": 0.61, "Ga": 0.0, "Lu": 0.0}, "threshold_shift_V": -0.049, "largest_force_left_eV_per_angstrom": 0.068, "dopants": {"Ga": {"effective_coordination_number": 4.34, "oxygen_bond_angstrom": 1.887, "share_of_its_oxygens_on_Si": 0.27, "share_of_its_oxygens_on_Hf": 0.73}, "Lu": {"effective_coordination_number": 5.37, "oxygen_bond_angstrom": 2.193, "share_of_its_oxygens_on_Si": 0.47, "share_of_its_oxygens_on_Hf": 0.58}}, "Si_O_Si_bridges": 42, "oxygens_on_one_Si": 12, "O_O_bonds": 0}, "structure_from_the_learned_potentials": {"cell_angstrom": [10.5, 10.5, 29.0], "elements": "Si O Si Si Si O O Si O O Si O O O O O Si O Si O O O O Si O Si Si O O O O Si O O O Si Si Si O O O Si Si Si Si O Si O O O O O O Si O O Si O O O O O O O O O Si O O Si O O Hf Hf O O O O Hf O Hf O O O O O O O Hf O O O O Hf Hf O O O Hf Hf O O Hf Hf O O O Hf O O O O O O O Hf Hf O Hf O O O O O O O O Hf O Hf O Hf Hf O O Hf O Hf O Hf O Hf Hf O Ga O Lu O Ga O Lu O O O O O O Lu O O Ga Ga Lu O", "tags": "00010100000110000111010101100011010000111011011010101100001101001110101121222121112211121121222212212221221122112221221111221112121121122122111111111111111111111111", "positions_angstrom": [[4.517, 4.554, 6.311], [3.075, 4.313, 7.005], [4.161, 9.939, 6.328], [7.044, 9.404, 12.637], [8.043, 7.101, 6.394], [4.227, 0.477, 10.326], [4.951, 3.144, 5.655], [3.866, 0.668, 8.809], [1.1, 3.578, 8.671], [8.564, 9.489, 8.76], [5.426, 1.963, 6.672], [5.553, 9.914, 12.299], [2.979, 3.66, 13.413], [9.339, 2.092, 8.4], [1.422, 2.11, 6.564], [8.844, 5.83, 5.798], [1.598, 0.598, 7.145], [6.894, 8.198, 13.717], [5.248, 0.813, 11.516], [7.795, 8.957, 11.269], [9.036, 8.365, 6.456], [4.819, 4.256, 11.57], [6.899, 2.22, 7.237], [5.673, 4.403, 15.308], [2.257, 0.732, 8.623], [5.304, 5.79, 11.372], [9.062, 9.464, 10.332], [7.51, 6.721, 7.892], [4.508, 1.939, 8.026], [8.569, 0.456, 6.503], [1.61, 6.908, 11.941], [0.043, 7.296, 11.755], [5.689, 4.797, 7.418], [9.668, 5.954, 11.409], [2.621, 10.382, 6.109], [6.006, 6.187, 8.19], [9.541, 4.578, 6.513], [8.461, 1.982, 7.018], [4.173, 6.745, 12.094], [5.659, 6.08, 9.801], [10.239, 8.335, 10.568], [9.264, 9.726, 7.292], [2.86, 7.162, 12.972], [9.681, 7.332, 14.682], [1.624, 3.633, 7.118], [0.745, 3.809, 15.706], [4.422, 3.32, 12.865], [5.227, 0.574, 5.857], [6.663, 6.034, 12.263], [0.638, 4.596, 6.254], [2.635, 6.24, 14.381], [5.017, 7.252, 7.47], [9.556, 0.39, 10.828], [6.918, 6.589, 13.762], [9.304, 4.631, 8.147], [4.519, 5.859, 5.32], [5.155, 7.275, 5.843], [0.322, 10.137, 7.337], [7.874, 0.111, 13.387], [4.413, 1.761, 12.505], [6.736, 7.377, 5.459], [2.866, 8.669, 13.527], [4.384, 8.617, 5.422], [4.37, 9.854, 7.968], [10.08, 7.88, 13.199], [9.786, 3.461, 10.655], [9.694, 4.457, 11.989], [8.979, 3.137, 5.996], [4.287, 4.156, 16.099], [10.008, 3.449, 9.032], [6.609, 1.493, 11.031], [8.488, 3.701, 12.798], [3.706, 2.953, 22.16], [1.938, 6.559, 19.528], [8.95, 1.542, 21.674], [3.709, 1.581, 23.634], [1.959, 4.071, 21.857], [5.559, 2.384, 17.797], [0.208, 2.956, 22.155], [7.199, 2.746, 19.928], [5.596, 1.433, 19.631], [2.222, 5.306, 17.568], [5.455, 1.542, 21.674], [3.704, 6.84, 23.605], [9.015, 0.009, 17.8], [0.236, 7.99, 20.047], [7.244, 0.198, 19.67], [1.962, 9.328, 21.846], [5.491, 6.52, 19.529], [3.642, 5.325, 19.669], [7.207, 4.401, 23.678], [4.0, 0.577, 15.661], [3.704, 4.398, 23.68], [0.21, 8.211, 22.126], [5.455, 5.549, 23.243], [8.955, 4.068, 21.863], [0.123, 0.2, 19.734], [3.713, 9.637, 23.664], [8.96, 0.286, 23.251], [0.205, 9.275, 18.258], [5.455, 4.069, 21.868], [0.209, 4.401, 23.672], [7.21, 8.207, 22.13], [2.615, 9.881, 15.077], [0.206, 6.841, 23.598], [5.452, 6.796, 21.652], [4.894, 10.418, 18.483], [9.04, 6.573, 19.522], [5.464, 9.325, 21.849], [1.959, 6.8, 21.647], [0.254, 4.433, 13.208], [9.005, 2.71, 17.948], [7.204, 1.583, 23.635], [0.211, 9.638, 23.664], [0.209, 1.582, 23.625], [8.99, 1.366, 19.446], [3.711, 8.208, 22.127], [7.204, 6.841, 23.606], [7.394, 4.063, 18.181], [3.651, 7.902, 19.861], [7.326, 5.452, 19.732], [8.985, 5.268, 17.811], [8.951, 6.797, 21.648], [7.214, 9.638, 23.669], [5.545, 4.996, 18.132], [3.719, 2.45, 19.845], [2.273, 10.042, 18.729], [1.958, 5.549, 23.236], [8.904, 8.056, 18.182], [7.204, 2.955, 22.161], [0.256, 2.684, 19.959], [7.211, 9.161, 18.337], [8.957, 5.549, 23.238], [1.266, 7.562, 17.872], [7.153, 7.948, 20.049], [5.462, 0.287, 23.253], [1.963, 1.544, 21.672], [0.85, 1.722, 15.876], [8.959, 9.326, 21.846], [1.962, 0.287, 23.25], [0.924, 10.221, 16.439], [1.86, 1.329, 19.544], [3.79, 3.998, 18.053], [7.117, 4.005, 16.032], [5.297, 0.805, 16.801], [5.544, 7.914, 18.053], [8.401, 1.663, 11.925], [0.286, 5.427, 19.723], [1.746, 4.583, 14.277], [1.707, 1.05, 14.355], [9.114, 4.017, 14.912], [8.442, 6.203, 14.358], [5.625, 3.502, 13.96], [3.169, 8.355, 16.436], [9.477, 1.877, 15.184], [6.727, 10.232, 16.545], [0.31, 6.447, 15.423], [8.512, 10.478, 15.501], [9.217, 8.569, 15.535], [1.899, 2.418, 17.774], [1.987, 6.815, 16.293], [3.757, 8.915, 18.217], [0.279, 4.058, 18.116], [5.867, 5.965, 14.816]]}, "structure_after_r2SCAN": {"cell_angstrom": [10.5, 10.5, 29.0], "elements": "Si O Si Si Si O O Si O O Si O O O O O Si O Si O O O O Si O Si Si O O O O Si O O O Si Si Si O O O Si Si Si Si O Si O O O O O O Si O O Si O O O O O O O O O Si O O Si O O Hf Hf O O O O Hf O Hf O O O O O O O Hf O O O O Hf Hf O O O Hf Hf O O Hf Hf O O O Hf O O O O O O O Hf Hf O Hf O O O O O O O O Hf O Hf O Hf Hf O O Hf O Hf O Hf O Hf Hf O Ga O Lu O Ga O Lu O O O O O O Lu O O Ga Ga Lu O", "tags": "00010100000110000111010101100011010000111011011010101100001101001110101121222121112211121121222212212221221122112221221111221112121121122122111111111111111111111111", "positions_angstrom": [[4.517, 4.554, 6.311], [3.075, 4.313, 7.005], [4.161, 9.939, 6.328], [7.127, 9.531, 12.589], [8.043, 7.101, 6.394], [4.257, 0.495, 10.318], [4.951, 3.144, 5.655], [3.866, 0.668, 8.809], [1.1, 3.578, 8.671], [8.564, 9.489, 8.76], [5.426, 1.963, 6.672], [5.63, 10.027, 12.272], [3.067, 3.793, 13.346], [9.339, 2.092, 8.4], [1.422, 2.11, 6.564], [8.844, 5.83, 5.798], [1.598, 0.598, 7.145], [6.974, 8.344, 13.685], [5.303, 0.9, 11.458], [7.89, 9.011, 11.262], [9.036, 8.365, 6.456], [4.901, 4.361, 11.507], [6.899, 2.22, 7.237], [5.8, 4.535, 15.147], [2.257, 0.732, 8.623], [5.409, 5.883, 11.336], [9.12, 9.544, 10.298], [7.51, 6.721, 7.892], [4.508, 1.939, 8.026], [8.569, 0.456, 6.503], [1.728, 6.986, 11.762], [0.162, 7.388, 11.588], [5.689, 4.797, 7.418], [9.77, 6.056, 11.237], [2.621, 10.382, 6.109], [6.006, 6.187, 8.19], [9.541, 4.578, 6.513], [8.461, 1.982, 7.018], [4.301, 6.889, 11.984], [5.724, 6.134, 9.778], [10.35, 8.461, 10.444], [9.264, 9.726, 7.292], [2.965, 7.324, 12.78], [9.821, 7.488, 14.523], [1.624, 3.633, 7.118], [0.9, 4.024, 15.552], [4.495, 3.421, 12.782], [5.227, 0.574, 5.857], [6.778, 6.159, 12.197], [0.638, 4.596, 6.254], [2.779, 6.433, 14.206], [5.017, 7.252, 7.47], [9.582, 0.484, 10.784], [7.032, 6.743, 13.682], [9.304, 4.631, 8.147], [4.519, 5.859, 5.32], [5.155, 7.275, 5.843], [0.322, 10.137, 7.337], [7.959, 0.261, 13.286], [4.465, 1.866, 12.426], [6.736, 7.377, 5.459], [2.933, 8.843, 13.275], [4.384, 8.617, 5.422], [4.37, 9.854, 7.968], [10.21, 7.978, 13.027], [9.797, 3.504, 10.644], [9.744, 4.596, 11.899], [8.979, 3.137, 5.996], [4.411, 4.292, 15.919], [10.008, 3.449, 9.032], [6.658, 1.583, 10.959], [8.538, 3.905, 12.748], [3.904, 3.194, 21.875], [2.135, 6.795, 19.256], [9.147, 1.783, 21.39], [3.906, 1.821, 23.35], [2.156, 4.312, 21.573], [5.773, 2.599, 17.56], [0.405, 3.197, 21.87], [7.392, 2.973, 19.669], [5.802, 1.634, 19.361], [2.416, 5.535, 17.35], [5.652, 1.783, 21.389], [3.902, 7.081, 23.32], [9.224, 0.232, 17.547], [0.439, 8.233, 19.769], [7.45, 0.425, 19.391], [2.159, 9.568, 21.561], [5.683, 6.757, 19.249], [3.834, 5.563, 19.448], [7.404, 4.642, 23.394], [4.128, 0.803, 15.469], [3.901, 4.639, 23.395], [0.407, 8.451, 21.841], [5.652, 5.79, 22.959], [9.153, 4.308, 21.578], [0.325, 0.438, 19.467], [3.91, 9.877, 23.379], [9.157, 0.527, 22.967], [0.407, 9.509, 17.994], [5.652, 4.309, 21.583], [0.406, 4.642, 23.388], [7.407, 8.448, 21.846], [2.793, 10.083, 14.807], [0.403, 7.081, 23.313], [5.65, 7.036, 21.367], [5.092, 10.629, 18.222], [9.239, 6.795, 19.239], [5.661, 9.566, 21.564], [2.156, 7.041, 21.363], [0.345, 4.589, 13.073], [9.178, 2.93, 17.666], [7.401, 1.823, 23.351], [0.408, 9.879, 23.379], [0.406, 1.822, 23.34], [9.189, 1.592, 19.17], [3.908, 8.449, 21.843], [7.401, 7.082, 23.322], [7.56, 4.282, 17.957], [3.847, 8.146, 19.571], [7.518, 5.694, 19.476], [9.157, 5.48, 17.532], [9.148, 7.038, 21.364], [7.411, 9.878, 23.385], [5.718, 5.217, 17.892], [3.918, 2.68, 19.587], [2.467, 10.273, 18.448], [2.156, 5.79, 22.952], [9.098, 8.284, 17.929], [7.402, 3.195, 21.876], [0.449, 2.916, 19.679], [7.4, 9.382, 18.061], [9.154, 5.789, 22.954], [1.457, 7.798, 17.601], [7.331, 8.191, 19.77], [5.659, 0.527, 22.968], [2.16, 1.785, 21.388], [1.113, 1.945, 15.567], [9.156, 9.566, 21.562], [2.16, 0.527, 22.965], [1.11, 10.46, 16.157], [2.056, 1.557, 19.269], [3.957, 4.207, 17.863], [7.254, 4.152, 15.842], [5.488, 1.043, 16.531], [5.749, 8.129, 17.76], [8.459, 1.825, 11.844], [0.48, 5.668, 19.45], [1.845, 4.813, 14.104], [1.898, 1.216, 14.032], [9.258, 4.202, 14.82], [8.562, 6.376, 14.262], [5.736, 3.595, 13.835], [3.367, 8.565, 16.164], [9.728, 2.07, 14.902], [6.932, 10.494, 16.297], [0.471, 6.619, 15.242], [8.772, 10.702, 15.312], [9.405, 8.763, 15.343], [2.105, 2.631, 17.517], [2.177, 7.026, 16.052], [3.946, 9.146, 17.923], [0.469, 4.276, 17.854], [5.968, 6.106, 14.71]]}, "run_times": ["melt and quench of 2 cells with the learned potential PET-MAD, 64 runs (164 atoms): 2,019 to 6,539 s each on 4 vCPUs (AMD EPYC, Intel Xeon).", "r²SCAN relaxation, 128 runs (164 atoms): 152 to 1,283 s each on 16 vCPUs (AMD EPYC, Intel Xeon).", "HSE06 single point, 3 runs (164 atoms): 629 to 732 s each on 16 vCPUs (AMD EPYC)."]}